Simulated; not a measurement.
{"formula": "MgZnSe2", "space_group": "P-4m2", "property": "a dopant's or impurity's charge states, levels and formation energy", "of": {"defect": "interstitial Na"}, "series": ["Guests between the atoms in MgZnSe2 (P-4m2)", "Na between the atoms in different crystals"], "results": {"r²SCAN+rVV10": {"method": {"name": "r²SCAN+rVV10 supercell at one k-point, searched from several starting structures in PBEsol, corrected for its size, and set against HSE06's band edges, with the energies of the states that are stable or nearly so from a larger supercell of 96 atoms", "program": "VASP 6.6.1 for the supercells and the alignment of the band edges, and our DFT code for the host's permittivities, gap in HSE06 and competing phases, with our own scripts for the search, the relaxations and the size correction", "known_error": "As it's run here, against 10 measured levels of interstitials (all in Si or Ge), this method was 0.08 eV off on average, or 7% of the gap (18% at worst), where guessing mid-gap is 27% off. Any that it didn't find in the gap (2) count as at its edge. That passed our mark. The tests of the method as it's run here weren't blind: the calculation, and our rules for which values count, were refined after results on those cases had been seen, though nothing was fitted to them. Formation energies were checked only for 8 interstitial 3d metals in Si, and were 0.43 eV (16%) from measured ones on average, and mostly too low.", "formation_energies": "They are VASP's, all raised by 0.02 eV, which is our DFT code's difference from it on single points at a charge of +1, each with its own elements. That is because VASP's PAW files here are lighter."}, "values": {"host_band_gap_in_HSE06_eV": 2.94, "stable_charges": [1, 0], "transition_levels": [{"charges": "+1/0", "rests_on": "a hydrogen-like model with r²SCAN's band mass", "above_valence_band_eV": 2.9, "below_conduction_band_eV": 0.04, "kind": "shallow donor"}], "formation_energy_with_fermi_level_at_valence_band_top_eV": {"+1": -0.75, "0": 2.16}, "formation_energy_with_fermi_level_in_mid_gap_eV": 0.72, "growth_for_these_energies": {"favours_the_defect": "most", "chemical_potentials_from_elements_at_0_K_eV": {"Na": -1.12}, "in_equilibrium_with": ["the phases into which the crystal would decompose, in its place", "elemental Zn", "solid ZnSe from the Materials Project", "solid Na₄Zn₃Se₅ from the Materials Project"]}}, "bader_charges": {"method": "Bader's partition of r²SCAN+rVV10's density in our DFT code, on VASP's structures and spins, in units of e. They are usually much smaller than formal charges.", "by_the_cell's_charge": {"+1": {"guest": 0.81, "nearest_neighbours": [{"element": "Mg", "count": 2, "mean_charge": 1.64, "in_the_perfect_crystal": 1.64}, {"element": "Zn", "count": 2, "mean_charge": 0.81, "in_the_perfect_crystal": 0.85}, {"element": "Se", "count": 6, "mean_charge": -1.26, "in_the_perfect_crystal": -1.25}]}}}, "second_code": {"method": "Our DFT code repeated the stable states in r²SCAN+rVV10 as single points on VASP's structures and spins, with its own PAW files and its own energies of the elements. It then searched each for a lower electronic state, with the spin free and the atoms held. The structures, the band edges, any change in a larger supercell and any hydrogen-like estimate are taken from the first calculation, so those aren't checked.", "formation_energy_from_the_elements_in_mid_gap": {"VASP_eV": -0.42, "dft_eV": -0.4, "difference_as_percent": 5.4}, "search_by_charge": {"+1": "It found no state more than 0.05 eV lower."}}}, "HSE06": {"method": {"name": "HSE06 supercell at one k-point, with the atoms relaxed from where r²SCAN+rVV10 left them after a search in PBEsol, and corrected for its size, with r²SCAN+rVV10's changes of energy in a larger supercell of 96 atoms", "program": "Our DFT code, after the semilocal runs in VASP 6.6.1, with our own scripts for the search, the relaxations and the size correction", "known_error": "As it's run here, against 9 measured levels of interstitials (all in Si or Ge), this method was 0.13 eV off on average, or 12% of the gap (28% at worst), where guessing mid-gap is 26% off. Any that it didn't find in the gap (2) count as at its edge. That missed our pass mark, since it lacked over a fifth of the levels. It gave no value for 1 more. The tests of the method as it's run here weren't blind: the calculation, and our rules for which values count, were refined after results on those cases had been seen, though nothing was fitted to them."}, "values": {"host_band_gap_eV": 2.94, "stable_charges": [1, 0], "transition_levels": [{"charges": "+1/0", "rests_on": "a hydrogen-like model with r²SCAN's band mass", "above_valence_band_eV": 2.9, "below_conduction_band_eV": 0.04, "kind": "shallow donor"}]}}, "DD-RSH-CAM": {"method": {"name": "DD-RSH-CAM supercell at one k-point, with the atoms relaxed from where r²SCAN+rVV10 left them after a search in PBEsol, and corrected for its size, with r²SCAN+rVV10's changes of energy in a larger supercell of 96 atoms", "program": "Our DFT code, after the semilocal runs in VASP 6.6.1, with our own scripts for the search, the relaxations and the size correction", "known_error": "As it's run here, against 9 measured levels of interstitials (all in Si or Ge), this method was 0.23 eV off on average, or 20% of the gap (54% at worst), and mostly too high, where guessing mid-gap is 26% off. Any that it didn't find in the gap (2) count as at its edge. That missed our pass mark, since it lacked over a fifth of the levels. It gave no value for 1 more. The tests of the method as it's run here weren't blind: the calculation, and our rules for which values count, were refined after results on those cases had been seen, though nothing was fitted to them."}, "values": {"host_band_gap_eV": 3.75, "stable_charges": [1, 0], "transition_levels": [{"charges": "+1/0", "rests_on": "a hydrogen-like model with r²SCAN's band mass", "above_valence_band_eV": 3.71, "below_conduction_band_eV": 0.04, "kind": "shallow donor"}]}}}, "agreement": "The functionals r²SCAN+rVV10, HSE06 and DD-RSH-CAM agree that this defect can turn positive (a donor level), and that it is stable at a charge of +1 and 0. A level counts here however deep it is, and needn't dope the crystal. The one level that can be compared is (+1/0): r²SCAN+rVV10, HSE06 and DD-RSH-CAM make it shallow by the same hydrogen-like model, and differ by under 1% of the gap. These results aren't independent: the hybrids start from r²SCAN+rVV10's structures and spins, or from each other's, and try no other charge, and r²SCAN+rVV10 takes HSE06's band edges.", "formation_energy_from_the_elements_in_mid_gap": {"about": "The guest comes from its element at 0 K, and any atom that it replaces returns to its own, so no compound limits their chemical potentials. The Fermi level is in the middle of HSE06's gap, and each method has its own lowest charge there. The elements have r²SCAN's structures and magnetic orders in each method, but for weak moments and moves worth under 0.05 eV, and any change that r²SCAN found in a larger supercell is added in each. Unless it's noted otherwise, the r²SCAN and rev-vdW-DF2 values are VASP's, shifted by our DFT code's difference from it on single points in r²SCAN. The HSE06 value comes from the same code and supercells as its levels, with no dispersion forces. The rev-vdW-DF2 value comes from single points in VASP on r²SCAN's structures and spins, at each charge within 0.5 eV of the lowest in r²SCAN. HSE06's and rev-vdW-DF2's formation energies haven't been checked against measurements.", "r²SCAN+rVV10": {"program": "VASP, shifted towards our DFT code", "charge": 1, "energy_eV": -0.4}, "HSE06": {"program": "our DFT code", "charge": 1, "energy_eV": -0.19, "by_charge_with_fermi_level_at_valence_band_top_eV": {"+1": -1.66}}, "rev-vdW-DF2": {"program": "VASP, shifted towards our DFT code", "charge": 1, "energy_eV": -0.2}, "agreement": {"on_the_sign": "they agree", "spread_eV": 0.21, "spread_as_percent_of_the_mean_size": 80}}, "explaining_quantities": {"about": "These are for the first supercell, and the charges that came out stable, except those whose energy is only an estimate. Each functional relaxes from the last one's structure, and stops once it's predicted to gain under 8 meV more (16 in r²SCAN, after its first step), so distances may be a few hundredths of an Å off its own minimum, or still the last one's. One k-point can split bonds that should be equal, by as much as 6% for a soft centre in a narrow gap, and so a splitting of that size doesn't show a real distortion. A guest's move off its site may be false too. Orbitals are Kohn–Sham ones at the supercell's one k-point, which misses the band edges, and count from that functional's own valence-band top with no correction for the cell's charge, so they aren't transition levels. The nearest atoms needn't all be bonded.", "host_band_edges_on_r²SCAN+rVV10's_structure_with_the_mean_potentials_aligned": {"r²SCAN+rVV10": {"valence_band_top_eV": 0.0, "conduction_band_bottom_eV": 2.42}, "HSE06": {"valence_band_top_eV": -0.35, "conduction_band_bottom_eV": 2.6}}, "host_static_permittivity_in_r²SCAN_principal_values": [7.8, 8.1, 8.1], "r²SCAN+rVV10": {"moments_and_shares": "within VASP's atomic spheres", "by_charge": {"+1": {"no_atom_moved_in_this_functional": true, "nearest_atoms_Å": {"Zn": [2.71, 2.72], "Mg": [2.81, 2.81], "Se": [2.84, 2.85, 2.85, 2.85, 2.86, 2.91]}, "largest_move_of_a_host_atom_Å": 0.3, "the_cell's_moment_μB": 0, "highest_filled_orbital": {"eV": -0.29, "percent_on_the_guest": 0}, "lowest_empty_orbital": {"eV": 3.22, "percent_on_the_guest": 0}}}}, "HSE06": {"moments_and_shares": "Hirshfeld's and Voronoi's, in our DFT code", "by_charge": {"+1": {"no_atom_moved_in_this_functional": true, "nearest_atoms_Å": {"Zn": [2.71, 2.72], "Mg": [2.81, 2.81], "Se": [2.84, 2.85, 2.85, 2.85, 2.86, 2.9]}, "largest_move_of_a_host_atom_Å": 0.3, "the_cell's_moment_μB": 0, "highest_filled_orbital": {"eV": -0.31, "percent_on_the_guest": 0}, "lowest_empty_orbital": {"eV": 3.82, "percent_on_the_guest": 1}}}}, "DD-RSH-CAM": {"moments_and_shares": "Hirshfeld's and Voronoi's, in our DFT code", "by_charge": {"+1": {"nearest_atoms_Å": {"Zn": [2.73, 2.73], "Mg": [2.78, 2.79], "Se": [2.83, 2.83, 2.84, 2.84, 2.85, 2.9]}, "largest_move_of_a_host_atom_Å": 0.29, "the_cell's_moment_μB": 0, "highest_filled_orbital": {"eV": -0.31, "percent_on_the_guest": 0}, "lowest_empty_orbital": {"eV": 4.63, "percent_on_the_guest": 1}}}}}, "structure": {"host": {"relaxed_in": "r²SCAN+rVV10", "relaxed_by": "our DFT code", "cell": {"a": 4.081, "c": 5.816}, "sites": [["Mg", "1a", 0, 0, 0], ["Zn", "1c", 0.5, 0.5, 0.5], ["Se", "2g", 0, 0.5, 0.2628]], "starting_structure": "an ordered model of a disordered alloy, made by putting other elements into a structure from the Materials Project or the Crystallography Open Database and relaxing it with the learned potential PET-OMat"}, "defect_in_r²SCAN+rVV10": {"supercell_vectors_Å": [[-4.081, -8.161, -5.816], [4.081, -8.161, 5.816], [-8.161, 4.081, 5.816]], "the_16_nearest_atoms_from_the_guest_by_charge_Å": {"+1": [["Zn", 0.0, -2.2, 1.59], ["Zn", 0.02, 2.21, 1.58], ["Mg", 2.28, 0.0, -1.63], ["Mg", -2.29, -0.01, -1.62], ["Se", -2.01, 2.0, 0.04], ["Se", -0.02, 0.01, 2.85], ["Se", -2.03, -1.99, 0.07], ["Se", 2.02, -2.01, 0.05], ["Se", 2.03, 2.02, 0.04], ["Se", -0.01, 0.0, -2.91], ["Mg", -2.0, -4.05, -1.44], ["Zn", -4.07, 2.0, 1.41], ["Zn", 4.08, -2.02, 1.44], ["Mg", -2.03, 4.07, -1.46], ["Mg", 2.0, 4.09, -1.46], ["Zn", 0.0, -2.03, -4.33]]}}}, "notes": {"on all the methods": ["Charges from +1 to −1 were calculated, in a supercell of 48 atoms whose images lie 10.8 Å apart. There, at one mean-value k-point, away from Γ, VASP relaxed 38 defect structures with PBEsol, and then, with r²SCAN+rVV10, the best at each charge that the defect held. A relaxation stops, often at its first step in the second functional, once it is predicted to gain under 4 meV more in the first or 8 meV in the second (16 after its first step), and that gain is counted. One that runs out of steps may have up to 50 meV left. The size correction (after Kumagai and Oba) uses a static permittivity of 7.8 to 8.1 by axis. Of the structures in PBEsol, 24 began from random places, at a charge of +1. An earlier best structure at each such charge was also relaxed further in PBEsol, towards a tolerance of 0.2 meV. Where PBEsol left other forms near the best there, the lowest few were relaxed in r²SCAN+rVV10 too. That stage found no clearly lower state that is counted.", "Only its likeliest places and some random ones were calculated, so a lower one may have been missed.", "A guest that takes a host atom's site, and leaves that atom between the others, can count as this defect too, but the search often misses such forms. The values aren't compared with those of the two as separate defects, which may cost less.", "Only the nearest neighbours are listed, so longer bonds may be left out.", "Every value leaves out spin–orbit coupling, which in r²SCAN+rVV10 narrows the host's gap by 0.12 eV (5%).", "The host was relaxed with its symmetry kept. On a coarser k-mesh that both codes took, VASP's gap with the supercell's PAW files differs from our DFT code's in HSE06 by −0.015 eV (−0.5%), and in DD-RSH-CAM by −0.023 eV (−0.6%).", "DD-RSH-CAM's share of exact exchange comes from the electronic permittivity in r²SCAN, and wasn't made self-consistent. Fitted to the screening in the random-phase approximation on r²SCAN's bands, its inverse range is 1.19 Å⁻¹.", "The search can still miss a lower structure. In 91 settled defects of a random sample, twelve further random starting structures at each charge that they held lowered the least energy at some Fermi level by over 0.1 eV in 11, in r²SCAN's first supercell. The median of those falls was 0.4 eV (17% of the gap), and the largest 1.9 eV. Counting unstable charges too, 27 of 424 states fell by over 0.1 eV. This record's search had one more round than was tested there, and how often that still misses a structure wasn't measured.", "To scale any error here, 0.1 eV is 3.4% of this crystal's gap in HSE06. The tests and other runs of ours that the methods' notes cite mostly used earlier builds of the programs."], "on r²SCAN+rVV10": ["Aligned by the mean electrostatic potential, HSE06's valence-band top lies 0.35 eV below r²SCAN+rVV10's, and its conduction-band bottom 0.18 eV above r²SCAN+rVV10's, whose gap is 2.42 eV with the supercell's settings. Unless it is said below, a deep level stays put while those edges move, so its depth changes by that edge's shift.", "With r²SCAN+rVV10, VASP also relaxed the states that are stable or nearly so in a larger supercell, of 96 atoms whose images lie 14.2 Å apart, and corrected them likewise. That changed their energies by 0.00 eV at +1. The results include those changes, while the structures are the first cell's. Any other charge takes the change of the nearest one that was repeated. Counting from the valence-band top, the first cell alone gave (+1/0) shallow, about 0.038 eV from the conduction-band bottom by a hydrogen-like model.", "The level (+1/0) is shallow: no deeper state of its electron was found by a search that began in PBEsol, and a hydrogen-like model with a calculated band mass of 0.18 free-electron masses binds it by roughly 0.038 eV.", "At a charge of +1, it has 2 Zn at 2.71 Å, 2 Mg at 2.81 Å and 6 Se at 2.84 to 2.91 Å.", "These energies put the crystal 29 meV per atom above its competing phases of other formulas, which is within the functional's error, so it is taken as level with them, which narrows the chemical potentials' range or fixes them. From its element at 0 K, whatever else that would form, it costs 1.12 eV less.", "With the Fermi level less than 0.75 eV above the valence-band top its energy is below zero, so it would form until it had pushed the Fermi level back.", "HSE06 often makes so wide a gap too narrow, by a few tenths of an eV or, in the widest, by over 2 eV, so levels may lie further from one edge or both than is given, and one just inside the true gap may be missed. The edges' error also passes into the formation energies of charged states, and of those with a shallow or localised carrier.", "The chemical potentials rest on energies at 0 K in r²SCAN+rVV10, by our DFT code, of the elements, the host and any competing phases, each relaxed within its symmetry and searched for lower magnetic states in small cells. Those phases were picked from lists of known and predicted crystals by earlier calculations and learned potentials' estimates, so one may have been missed. Unmeasured cells that seem to be only the host with a little of the guest weren't counted.", "The potentials depend on a compound of which our lists have no measured structure. If it isn't really so stable, the defect would usually cost less."], "on HSE06": ["Our DFT code then relaxed the perfect cell and two of the defect's structures in HSE06, on the same lattice but without dispersion forces. The perfect cell's atoms moved by up to 0.01 Å, which gained 0.00 eV, and the defect's structures were given the same moves beforehand. The valence-band top and the gap of 2.94 eV are HSE06's by our DFT code for the crystal's own cell, whose atoms were relaxed likewise, but on a k-mesh and with its symmetry kept. That hardly changed the gap.", "At each structure's end our DFT code searched for a lower electronic state, with the net spin free. The atoms were held in that search, so it can miss a state that is lower only once they have moved. For the states that count it found none more than 0.03 eV lower.", "With r²SCAN+rVV10, VASP also relaxed the states that are stable or nearly so in a larger supercell, of 96 atoms whose images lie 14.2 Å apart, and corrected them likewise. That changed their energies by 0.00 eV at +1. HSE06 wasn't run in that cell, and its energies at those charges are given the same changes. Any other charge takes the change of the nearest one that was repeated.", "As the Fermi level rises through the gap, the defect's charge goes from +1 to 0. (+1/0) is shallow: no deeper state of its electron was found, and a hydrogen-like model with a calculated band mass of 0.18 free-electron masses binds it by roughly 0.038 eV. No negative state was found to be stable in the gap.", "Counting from the valence-band top, the study from r²SCAN+rVV10's energies, in the same gap, has (+1/0) shallow, about 0.038 eV from the conduction-band bottom by a hydrogen-like model.", "At a charge of +1, it has 2 Zn at 2.72 Å, 2 Mg at 2.81 Å and 6 Se at 2.84 to 2.90 Å.", "In HSE06 some of the charge is in a band at a charge of 0, so that state is left out.", "The defect's own relaxation in HSE06 gained 0.00 eV at +1.", "These further numbers aren't settled. A state at a charge of 0 isn't counted, since some of the charge is in a band. If it is counted, then by HSE06's own states, at +1 and 0, (+1/0) lies 0.57 eV inside the conduction band. The energy of so spread an electron depends on the cell. At its one k-point, the perfect crystal's lowest empty level lies 1.03 eV above the conduction-band bottom, and the electron gains up to 0.11 eV by exchange with itself.", "A shallow level's depth isn't the hybrid's own, since the model takes the mass and permittivity that the study in r²SCAN used. HSE06 often makes so wide a gap too narrow, by a few tenths of an eV or, in the widest, by over 2 eV, so levels may lie further from one edge or both than is given, and one just inside the true gap may be missed."], "on DD-RSH-CAM": ["Our DFT code then relaxed the perfect cell and two of the defect's structures in DD-RSH-CAM, on the same lattice but without dispersion forces. The perfect cell's atoms moved by up to 0.02 Å, which gained 0.04 eV, and the defect's structures were given the same moves beforehand. The valence-band top and the gap of 3.75 eV are DD-RSH-CAM's by our DFT code for the crystal's own cell, whose atoms were relaxed likewise, but on a k-mesh and with its symmetry kept. That widened the gap by 0.01 eV. DD-RSH-CAM's share of exact exchange falls from 100% at short range to 19% at long range, which is the inverse of the crystal's electronic permittivity, and is half way between at 0.4 Å.", "At each structure's end our DFT code searched for a lower electronic state, with the net spin free. The atoms were held in that search, so it can miss a state that is lower only once they have moved. For the states that count it found none more than 0.03 eV lower.", "With r²SCAN+rVV10, VASP also relaxed the states that are stable or nearly so in a larger supercell, of 96 atoms whose images lie 14.2 Å apart, and corrected them likewise. That changed their energies by 0.00 eV at +1. DD-RSH-CAM wasn't run in that cell, and its energies at those charges are given the same changes. Any other charge takes the change of the nearest one that was repeated.", "As the Fermi level rises through the gap, the defect's charge goes from +1 to 0. (+1/0) is shallow: no deeper state of its electron was found, and a hydrogen-like model with a calculated band mass of 0.18 free-electron masses binds it by roughly 0.038 eV. No negative state was found to be stable in the gap.", "Counting from the valence-band top, the study from r²SCAN+rVV10's energies, in HSE06's gap of 2.9 eV, has (+1/0) shallow, about 0.038 eV from the conduction-band bottom by a hydrogen-like model.", "At a charge of +1, it has 2 Zn at 2.73 Å, 2 Mg at 2.79 Å and 6 Se at 2.83 to 2.90 Å.", "In DD-RSH-CAM some of the charge is in a band at a charge of 0, so that state is left out.", "The defect's own relaxation in DD-RSH-CAM gained 0.01 eV at +1.", "These further numbers aren't settled. A state at a charge of 0 isn't counted, since some of the charge is in a band. If it is counted, then by DD-RSH-CAM's own states, at +1 and 0, (+1/0) lies 0.34 eV inside the conduction band. The energy of so spread an electron depends on the cell. At its one k-point, the perfect crystal's lowest empty level lies 1.03 eV above the conduction-band bottom, and the electron gains up to 0.33 eV by exchange with itself.", "A shallow level's depth isn't the hybrid's own, since the model takes the mass and permittivity that the study in r²SCAN used."]}, "run_times": ["HSE06 single point, with a search for lower states, in our DFT code (48 atoms): 144 s on 8 vCPUs (AMD EPYC).", "HSE06 relaxation, with a search for lower states, in our DFT code, 3 runs (48 to 49 atoms): 94 to 507 s each on 8 vCPUs (AMD EPYC, Intel Xeon).", "HSE06 band edges of the host in our DFT code (4 atoms): 5 s on 16 vCPUs (AMD EPYC).", "HSE06 relaxation of the host's own cell in our DFT code (4 atoms): 27 s on 8 vCPUs (Intel Xeon).", "HSE06 band edges of the host in our DFT code (4 atoms): 19 s on 8 vCPUs (Intel Xeon).", "DD-RSH-CAM single point, with a search for lower states, in our DFT code (48 atoms): 187 s on 8 vCPUs (AMD EPYC).", "DD-RSH-CAM relaxation, with a search for lower states, in our DFT code, 3 runs (48 to 49 atoms): 138 to 513 s each on 8 vCPUs (AMD EPYC).", "DD-RSH-CAM band edges of the host in our DFT code (4 atoms): 6 s on 16 vCPUs (AMD EPYC).", "DD-RSH-CAM relaxation of the host's own cell in our DFT code (4 atoms): 16 s on 8 vCPUs (Intel Xeon).", "DD-RSH-CAM band edges of the host in our DFT code (4 atoms): 14 s on 8 vCPUs (Intel Xeon).", "HSE06 single point of a reference in our DFT code (1 atoms): 14 s on 8 vCPUs (AMD EPYC).", "r²SCAN+rVV10 single point, with a search for lower states, in our DFT code, 2 runs (48 to 49 atoms): 50 to 95 s each on 8 vCPUs (AMD EPYC, Intel Xeon).", "r²SCAN+rVV10 single point of a reference in our DFT code (1 atoms): 5 s on 8 vCPUs (Intel Xeon)."]}